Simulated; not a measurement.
{"formula": "Mg3SeS2", "space_group": "Cc", "property": "effective masses", "method": {"name": "r²SCAN without spin–orbit coupling or phonons, as the bare bands' conductivity masses, averaged over each edge's carriers at 300 K", "program": "The DFT code and BoltzTraP2 26.3.1", "known_error": "In our tests against HSE06 with spin–orbit coupling, r²SCAN's mean masses were 8% off for the electrons of 12 semiconductors and 13% off for the holes of nine, which were mostly too light."}, "notes": ["A carrier's mass is the harmonic mean over directions.", "The distance to the next band is the least at one k-point, among the states within 0.1 eV of the edge.", "The remaining notes are on the crystal's structure and ground state.", "The gap in r²SCAN is typically 20 to 30% too narrow, by our tests."], "structure": {"cell": {"a": 7.048, "b": 12.214, "c": 7.043, "beta": 109.4}, "sites": [["Mg", "4a", 0, 0.0828, 0], ["Mg", "4a", 0.0153, 0.2435, 0.5009], ["Mg", "4a", 0.0179, 0.4105, 0.013], ["Se", "4a", 0.3858, 0.0851, 0.1286], ["S", "4a", 0.3856, 0.2524, 0.6301], ["S", "4a", 0.3863, 0.4172, 0.1297]], "relaxed_in": "r²SCAN", "starting_structure": "a calculated one from the Alexandria database"}, "values": {"electron_mass_mₑ": 0.26, "electron_masses_by_direction_mₑ": {"at 30° from c": 0.26, "along b": 0.26, "at 30° from the normal to the bc plane": 0.26}, "electron_density_of_states_mass_mₑ": 0.26, "effective_density_of_conduction_states_at_300_K_per_cm3": 3.3e+18, "conduction_bottom_at": "Γ", "distance_to_the_next_conduction_band_eV": 1.48, "hole_mass_mₑ": 1.7, "hole_masses_by_direction_mₑ": {"normal to the ab plane": 0.8, "along a": 3.0, "along b": 6.2}, "hole_density_of_states_mass_mₑ": 4.5, "effective_density_of_valence_states_at_300_K_per_cm3": 2.4e+20, "valence_top_at": "Γ", "distance_to_the_next_valence_band_eV": 0.01}, "ground_state": {"method": "r²SCAN", "program": "dft", "energy_above_hull_meV_per_atom": 27, "magnetic_order": "none"}, "run_times": {"this_property": ["r²SCAN single point with band energies, 6 runs (12 atoms, 36 k-points): from 9 s (bands at 64 k-points) to 22 s (bands at 264 k-points) on 16 vCPUs (AMD EPYC), summing to 1.7 min.", "BoltzTraP2, band interpolation and Boltzmann transport (12 atoms, 6 bands, 706 irreducible k-points): 27 s on 4 vCPUs (Intel Xeon).", "Together these used 29 vCPU-minutes."]}}